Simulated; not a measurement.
{"film": "amorphous In–Ga–Zn oxide (In:Ga:Zn = 1:1:2)", "defect": "an oxygen vacancy", "method": "Plane-wave PAW DFT in VASP 6.6.1, with the potentials In_d, Ga_d_GW, Zn, O and H, at 450 eV, in a periodic amorphous cell of about 72 metal atoms, made self-consistent at the one k-point (¼, ¼, ¼). Each run begins with a rough one in PBEsol, which in a charged cell gives a BRMIX warning, as it starts from neutral atoms. Every run is a single point at a structure that r²SCAN relaxed in our DFT code, in a cell that a learned potential had quenched. A defect's structure is a minimum from a search about one site. It needn't be the lowest there, nor its charge the stable one. The cell has one defect for about 100 O, and a uniform background cancels any charge. Its O are matched to the perfect film's by the least movement, which also names any vacant site, and a distance from the defect is from the nearest of that site and its H. r²SCAN and LAK are meta-GGAs, and HSE06 is a screened hybrid. A hyperfine coupling, as ESR or ENDOR sees it, is between the cell's one unpaired electron and a nucleus, with the atoms at rest, scalar relativity and no spin–orbit coupling. It has an isotropic (Fermi contact) part and a dipolar one, and its principal values include both. The core's polarisation is included for O, and left out for the metals. The nuclear g-factors are 5.586 for ¹H, −0.758 for ¹⁷O, 1.231 for ¹¹⁵In, 1.344 for ⁶⁹Ga and 0.350 for ⁶⁷Zn, from PySCF's table. An atom's spin is that within its own sphere, so the atoms' spins add up to less than one, and H's small sphere holds only about 37% of a neutral H atom's. The spread is the share of the atoms over which the spin lies, by the participation ratio of their spins' sizes. The pattern's standard deviation is that in field of all the ESR lines together, resolved splittings included, from the couplings of all the cell's In, Ga and H, taken as those isotopes, over all directions, at a g of 2 and in a much greater field. It isn't one line's width, and where one nucleus gives most of it, ESR may see separate lines. In, Ga and Zn count as bonded to O within 2.65, 2.35 and 2.5 Å, and to H within 2.45, 2.2 and 2.25, and H to O within 1.3.", "film's_making": "The film is modelled by 8 cubic, periodic and stoichiometric cells of 162 atoms, with no surface and no hydrogen of their own. A learned potential cooled each from a melt, at 30 K/ps from 1,900 to 700 K, at no pressure. Most compositions were cooled more slowly, but those like this one then tend to crystallise. r²SCAN relaxed the cells to zero pressure, though a cube keeps a shear stress of about 1 GPa, and aged them: it put a vacancy (neutral, and +2) or a proton at each O, or a hydride beside each metal atom, relaxed, undid that and relaxed again, and kept any form that was over 0.04 eV lower with no O–O or metal–metal bond. A wider search can still find lower ones. A sputtered or ALD film isn't made so, and its structure may differ.", "known_errors": "Such a form is almost never the stable one, and many sites have none. Of about 2,100, 99% lay over the mean of the two neighbouring charges in HSE06, and a neutral H atom by 1.7 to 3.2 eV. In eight small radicals in r²SCAN, each element's largest principal values were on average within 3% of those of PySCF with all electrons. In another, whose spin lies in a p orbital of O, r²SCAN's isotropic part there was 50% too large, and HSE06's 4%. At a Zn with spin in its d shell, the core's term that is left out can exceed the isotropic coupling. In six defects' cells in r²SCAN, four k-points moved the largest isotropic coupling by at most 3%, though in three the gap closed, so a larger cell, which wasn't tried, might not hold the electron so. LAK's and HSE06's values are at r²SCAN's structure, and would differ at their own. No second code has repeated a film.", "lab_check": "Against the largest principal values at ten nuclei, of interstitial Zn in ZnSe, H in CaF₂, muonium in MgO and the radicals ZnH, GaO and InO, HSE06's median miss was 5%, with eight within 30%, which passes our bars of 15% and three quarters. r²SCAN's was 5%, and LAK's 6%. But the only Ga and In among them, in GaO and InO, were 46 and 68% too small in HSE06, 30 and 44% in r²SCAN, and 10 and 12% in LAK. We found no measured coupling of a vacancy, or in a film.", "series": "Hyperfine couplings: oxygen vacancies in amorphous In–Ga–Zn oxide (In:Ga:Zn = 1:1:2)", "cell": {"name": "cell 5, site 79", "atoms_with_no_defect": "In18 Ga18 Zn36 O90", "side_Å": 12.83, "film's_density_g/cm³": 5.67}, "charge": "+1", "metals_about_the_vacant_site_in_the_perfect_film": "In2GaZn", "atoms_within_4_Å_of_the_defect_or_described_below,_by_their_numbers_in_this_cell,_xyz_in_Å": "the vacant site: 0.00 0.00 0.00; Ga 30: 0.83 1.53 -0.66; In 15: 0.65 -1.41 1.47; Zn 69: -1.43 1.76 0.96; O 155: -2.39 0.71 -0.29; In 17: -0.35 -2.16 -1.61; O 78: -1.65 -1.22 1.84; O 154: 1.77 -1.48 -1.62; O 125: -0.06 2.88 0.27; Ga 31: -2.80 -1.00 0.33; O 102: 2.63 1.49 -0.18; O 92: 0.48 1.82 -2.39; O 138: 2.65 -0.99 1.27; O 107: 0.54 -3.11 0.15; O 142: 0.32 0.06 3.24; O 75: -2.32 -2.26 -0.92; Zn 49: 3.35 -0.39 -0.84; O 130: -0.84 -1.10 -3.26; Zn 60: -1.69 0.24 3.25; Zn 44: -0.19 0.64 -3.74; In 9: -1.07 4.63 -0.35; In 4: 2.25 -3.57 -1.25", "electrons": "one more than O²⁻, OH⁻, H⁻ and H₂ need", "spin's_spread": {"r²SCAN": 0.076, "LAK": 0.073, "HSE06": 0.065}, "atom_with_the_most_spin_in_its_sphere": {"r²SCAN": "Ga 30", "LAK": "Ga 30", "HSE06": "Ga 30"}, "nuclei,_which_are_any_H_and_the_atoms_with_the_most_spin_or_contact_density": [{"nucleus": "⁶⁹Ga of atom 30", "neighbours": "O at 1.80, 1.85 and 1.87 Å; nearest metal Zn at 2.79 Å", "from_the_defect_Å": 1.86, "in_the_perfect_film": "O at 1.80, 1.86, 1.88 and 1.89 Å; nearest metal Zn at 2.63 Å", "moved_from_there_Å": 0.15, "spin_in_s,_p_and_d": {"r²SCAN": "0.054 0.069 0.009", "LAK": "0.055 0.069 0.008", "HSE06": "0.055 0.071 0.011"}, "isotropic_coupling_MHz": {"r²SCAN": 1040, "LAK": 1073, "HSE06": 1026}, "principal_values_MHz": {"r²SCAN": [991, 993, 1135], "LAK": [1020, 1021, 1179], "HSE06": [976, 978, 1125]}}, {"nucleus": "¹¹⁵In of atom 15", "neighbours": "O at 2.06, 2.13, 2.16, 2.32 and 2.34 Å; nearest metal Zn at 2.98 Å", "from_the_defect_Å": 2.13, "in_the_perfect_film": "O at 2.05, 2.14, 2.15, 2.16, 2.29 and 2.48 Å; nearest metal Zn at 2.98 Å", "moved_from_there_Å": 0.05, "spin_in_s,_p_and_d": {"r²SCAN": "0.027 0.022 0.007", "LAK": "0.025 0.023 0.007", "HSE06": "0.031 0.024 0.007"}, "isotropic_coupling_MHz": {"r²SCAN": 810, "LAK": 694, "HSE06": 857}, "principal_values_MHz": {"r²SCAN": [781, 783, 866], "LAK": [662, 665, 754], "HSE06": [824, 827, 919]}}, {"nucleus": "¹⁷O of atom 102", "neighbours_(and_how_many_O_each_metal_has)": "Ga at 1.85 Å (3 O), Zn at 2.00 Å (4 O), Zn at 2.12 Å (5 O), In at 2.26 Å (6 O)", "from_the_defect_Å": 3.03, "in_the_perfect_film": "Ga at 1.86 Å (4 O), Zn at 2.00 Å (4 O), Zn at 2.11 Å (5 O), In at 2.24 Å (6 O)", "moved_from_there_Å": 0.09, "spin_in_s,_p_and_d": {"r²SCAN": "0.004 0.041 0.000", "LAK": "0.004 0.045 0.000", "HSE06": "0.005 0.039 0.000"}, "isotropic_coupling_MHz": {"r²SCAN": -38.8, "LAK": -40.0, "HSE06": -39.3}, "principal_values_MHz": {"r²SCAN": [-30.4, -30.5, -55.5], "LAK": [-31.3, -31.6, -57.0], "HSE06": [-30.9, -31.2, -55.7]}}, {"nucleus": "¹⁷O of atom 125", "neighbours_(and_how_many_O_each_metal_has)": "Ga at 1.87 Å (3 O), Zn at 1.90 Å (3 O), In at 2.11 Å (5 O)", "from_the_defect_Å": 2.89, "in_the_perfect_film": "Ga at 1.89 Å (4 O), Zn at 1.92 Å (4 O), In at 2.08 Å (5 O)", "moved_from_there_Å": 0.14, "spin_in_s,_p_and_d": {"r²SCAN": "0.006 0.038 0.000", "LAK": "0.006 0.041 0.000", "HSE06": "0.006 0.037 0.000"}, "isotropic_coupling_MHz": {"r²SCAN": -51.4, "LAK": -52.6, "HSE06": -52.3}, "principal_values_MHz": {"r²SCAN": [-43.5, -43.7, -67.1], "LAK": [-44.9, -44.9, -68.1], "HSE06": [-44.2, -44.6, -68.3]}}, {"nucleus": "¹¹⁵In of atom 9", "neighbours": "O at 2.08, 2.11, 2.14, 2.15 and 2.23 Å; nearest metal Zn at 3.06 Å", "from_the_defect_Å": 4.76, "in_the_perfect_film": "O at 2.08, 2.09, 2.16, 2.17 and 2.24 Å; nearest metal Zn at 3.04 Å", "moved_from_there_Å": 0.07, "spin_in_s,_p_and_d": {"r²SCAN": "0.005 0.004 0.001", "LAK": "0.004 0.004 0.001", "HSE06": "0.005 0.004 0.001"}, "isotropic_coupling_MHz": {"r²SCAN": 150, "LAK": 126, "HSE06": 141}, "principal_values_MHz": {"r²SCAN": [145, 146, 159], "LAK": [121, 121, 136], "HSE06": [136, 136, 150]}}, {"nucleus": "¹¹⁵In of atom 4", "neighbours": "O at 2.12, 2.16, 2.17, 2.21, 2.24 and 2.26 Å; nearest metal Zn at 2.94 Å", "from_the_defect_Å": 4.4, "in_the_perfect_film": "O at 2.12, 2.14, 2.15, 2.23, 2.24 and 2.27 Å; nearest metal Zn at 2.94 Å", "moved_from_there_Å": 0.03, "spin_in_s,_p_and_d": {"r²SCAN": "0.002 0.000 0.000", "LAK": "0.002 0.000 0.000", "HSE06": "0.002 0.000 0.000"}, "isotropic_coupling_MHz": {"r²SCAN": 67.1, "LAK": 52.9, "HSE06": 64.1}, "principal_values_MHz": {"r²SCAN": [66.4, 66.7, 68.3], "LAK": [52.1, 52.5, 54.2], "HSE06": [63.3, 63.6, 65.4]}}], "ESR_pattern's_standard_deviation_mT": {"whole": {"r²SCAN": 95.1, "LAK": 84.8, "HSE06": 98.8}, "without_the_nucleus_that_adds_most": {"r²SCAN": 46.0, "LAK": 45.9, "HSE06": 44.9}}, "run_times": ["r²SCAN single point with spin, and hyperfine couplings, in VASP (161 atoms): 3,139 s on 16 vCPUs (AMD EPYC).", "LAK single point with spin, and hyperfine couplings, in VASP (161 atoms): 1,633 s on 16 vCPUs (Intel Xeon).", "HSE06 single point with spin, and hyperfine couplings, in VASP (161 atoms): 2,520 s on 32 vCPUs (Intel Xeon)."]}